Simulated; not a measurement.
{"formula": "EuSn3I8", "space_group": "R-3m", "property": "orbital make-up of the electronic states", "method": {"name": "r²SCAN+rVV10, with Löwdin's projections of the states", "program": "our DFT code", "known_error": "In our tests on 61 crystals, our DFT code and VASP agreed within 0.05 eV on a centre and 1 point on a share nine times in ten, but another choice of orbitals often changes a share by 10 to 60% of itself, and typically moves a centre by 0.1 eV, or by 0.3 for an early metal's d and 0.7 for a metal's p."}, "notes": ["Our DFT code projects the states on free atoms' orbitals, made orthogonal by Löwdin's method, and our own script averages over energy, so counts and shares are approximate.", "A shell's centre is the mean energy of the middle 80% of its filled states, over all its element's atoms, and its marks are the means around their 10% and 90% points. Its count includes its share of the bonds, so a formally empty shell has one too.", "Energies are from the valence-band top, and states are counted down to −12 eV, or −17 for Eu 5d, Sn 5s, Sn 5p and I 5p. A shell may have gaps between its marks, so its centre is a mean and needn't be a level. Weight in a distant band can pull a mark far out, and the centre too.", "The shares of the highest filled and the lowest empty state are means over any states that are degenerate with them. Those within 0.3 eV can differ, since a flatter band nearby can outweigh that state.", "The rest of the states lies in shells that aren't named, such as most elements' outer s, or in no orbital, as between the atoms. Most metals' empty p shells aren't projected on, so their neighbours' counts and shares take in part of that weight.", "The d shell of Eu is wide enough to take in part of the neighbours' states, so its weight in the filled states can be too high.", "These states are calculated without spin–orbit coupling, which would split Eu 4f, I 5p and Sn 5p, and could mix or swap the make-up of the band edges.", "The remaining notes are on the crystal's structure and ground state.", "r²SCAN can make the volume of a compound of divalent Eu 5% too small.", "r²SCAN puts europium's filled 4f states too high, so the real gap may be much wider than r²SCAN's.", "The ground state's two gaps alone don't show whether spin–orbit coupling has inverted the bands.", "With spin–orbit coupling a gap in r²SCAN+rVV10 is usually too narrow, unless the bands are inverted, so it needn't be nearer the real one than the gap without.", "r²SCAN+rVV10 can choose the wrong magnetic order, or give one to a crystal that really has none."], "caution": "The crystal's structure or ground state is in some doubt; see the notes after the results.", "values": {"filled_shells": {"Eu 5d": {"electrons_per_atom": 1.3, "centre_eV": null, "lower_mark_eV": null, "upper_mark_eV": -3.3}, "Eu 4f": {"electrons_per_atom": 7.0, "centre_eV": -0.14, "lower_mark_eV": -0.2, "upper_mark_eV": -0.1}, "Sn 5s": {"electrons_per_atom": 2.0, "centre_eV": -7.05, "lower_mark_eV": -9.2, "upper_mark_eV": -2.0}, "Sn 5p": {"electrons_per_atom": 1.7, "centre_eV": null, "lower_mark_eV": null, "upper_mark_eV": -3.6}, "I 5p": {"electrons_per_atom": 5.2, "centre_eV": -3.77, "lower_mark_eV": -5.3, "upper_mark_eV": -2.5}}, "shares_within_0.3_eV_of_the_valence_band_top_percent": {"Eu 4f": 99, "I 5p": 1}, "shares_within_0.3_eV_of_the_conduction_band_bottom_percent": {"Sn 5p": 77, "I 5p": 9, "the rest": 14}, "shares_of_the_highest_filled_state_percent": {"Eu 4f": 95, "I 5p": 5}, "shares_of_the_lowest_empty_state_percent": {"Sn 5p": 81, "I 5p": 3, "the rest": 16}, "other_spins_edge_below_the_valence_band_top_eV": 1.67, "other_spins_edge_above_the_conduction_band_bottom_eV": 0.0, "top_and_bottom_have_opposite_spins": false}, "structure": {"cell": {"a": 4.514, "c": 84.351}, "sites": [["Eu", "3a", 0, 0, 0], ["Sn", "3b", 0, 0, 0.5], ["Sn", "6c", 0, 0, 0.0838], ["I", "6c", 0, 0, 0.1885], ["I", "6c", 0, 0, 0.2713], ["I", "6c", 0, 0, 0.3557], ["I", "6c", 0, 0, 0.4389]], "relaxed_in": "r²SCAN+rVV10", "starting_structure": "a calculated one, made by putting other elements into a structure from the Materials Project or the Crystallography Open Database and relaxing it with the learned potential PET-OMat"}, "ground_state": {"method": "r²SCAN+rVV10", "program": "our DFT code", "energy_above_hull_meV_per_atom": 5, "magnetic_order": "ferromagnetic", "kind_of_order_is_decided_in_this_method": false}, "notes_on_the_results": {"notes": ["Part of Eu 5d lies far down, among the s bands, which pull its lower mark down to −13.9 eV, and can pull its centre too, which comes out at −5.39 eV, so neither is given as a value.", "Part of Sn 5p lies far down, among the s bands, which pull its lower mark down to −12.8 eV, and can pull its centre too, which comes out at −5.28 eV, so neither is given as a value.", "The remaining notes are on the crystal's structure and ground state.", "The magnetic order is undecided, since the lowest states are too close to rank with confidence."]}, "run_times": {"this_property": ["Our DFT code, r²SCAN+rVV10 single point with density of states (12 atoms, 8×8×8 k-mesh, 14×14×14 k-mesh for the density of states, spin-polarised): 8.0 min on 16 vCPUs (Intel Xeon)."]}}